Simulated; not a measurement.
{"formula": "Ca8ZnGa2", "space_group": "C2/m", "property": "orbital make-up of the electronic states", "method": {"name": "r²SCAN, with Löwdin's projections of the states", "program": "our DFT code", "known_error": "In our tests on 61 crystals, our DFT code and VASP agreed within 0.05 eV on a centre and 1 point on a share nine times in ten, but another choice of orbitals often changes a share by 10 to 60% of itself, and typically moves a centre by 0.1 eV, or by 0.3 for an early metal's d and 0.7 for a metal's p."}, "notes": ["Our DFT code projects the states on free atoms' orbitals, made orthogonal by Löwdin's method, and our own script averages over energy, so counts and shares are approximate.", "A shell's centre is the mean energy of the middle 80% of its filled states, over all its element's atoms, and its marks are the means around their 10% and 90% points. Its count includes its share of the bonds, so a formally empty shell has one too.", "In our tests against measurement (in arXiv:1505.05245 and arXiv:2007.11150), r²SCAN put the d states of Zn and Cd 1.6 to 3.2 eV too high.", "Energies are from the Fermi level, and states are counted down to −17 eV. A shell may have gaps between its marks, so its centre is a mean and needn't be a level. Weight in a distant band can pull a mark far out, and the centre too.", "Densities of states are of both spins, and are converged to about 5%, except beside narrow peaks and in dips. Those at the Fermi level are averaged over about 0.1 eV, so beside a steep edge they take in its tail.", "The rest of the states lies in shells that aren't named, such as most elements' outer s, or in no orbital, as between the atoms. Most metals' empty p shells aren't projected on, so their neighbours' counts and shares take in part of that weight.", "The empty d shell of Ca is projected on for the shares, and not for the counts.", "The d shell of Ca is wide enough to take in part of the neighbours' states, so its weight at the Fermi level can be too high."], "structure": {"cell": {"a": 18.751, "b": 5.241, "c": 7.377, "beta": 109.3}, "sites": [["Ca", "4i", 0.0977, 0, 0.4504], ["Ca", "4i", 0.1687, 0, 0.9599], ["Ca", "4i", 0.297, 0, 0.6907], ["Ca", "4i", 0.4687, 0, 0.2101], ["Zn", "2a", 0, 0, 0], ["Ga", "4i", 0.3182, 0, 0.2985]], "relaxed_in": "r²SCAN", "starting_structure": "a calculated one from the Alexandria database"}, "values": {"filled_shells": {"Zn 3d": {"electrons_per_atom": 10.0, "centre_eV": -6.97, "lower_mark_eV": -7.0, "upper_mark_eV": -6.9}, "Ga 4s": {"electrons_per_atom": 1.7, "centre_eV": -5.71, "lower_mark_eV": -6.2, "upper_mark_eV": -3.1}, "Ga 4p": {"electrons_per_atom": 3.9, "centre_eV": -1.11, "lower_mark_eV": -2.3, "upper_mark_eV": -0.3}}, "states_at_the_fermi_level_per_eV_per_atom": 0.36, "mean_states_per_eV_per_atom_in_ranges_from_the_fermi_level": {"−1.5 to 0 eV": 0.7, "−0.3 to 0 eV": 0.57, "0 to 0.3 eV": 0.47, "0 to 1.5 eV": 0.81}, "shares_at_the_fermi_level_percent": {"Ca 3d": 58, "Ga 4p": 12, "the rest": 29}, "states_at_the_fermi_level_per_eV_per_atom_of_its_element": {"Ca 3d": 0.29, "Zn 3d": 0.005, "Ga 4s": 0.004, "Ga 4p": 0.24}}, "ground_state": {"method": "r²SCAN", "program": "our DFT code", "energy_above_hull_meV_per_atom": 9, "magnetic_order": "none"}, "notes_on_the_results": {"notes": ["Within 1.5 eV of the Fermi level the density of states, per eV and atom and averaged over about 0.1 eV, is highest (1.51) at +1.40 eV. Within 1.5 eV of the Fermi level it is lowest (0.36) at the Fermi level."]}, "run_times": {"this_property": ["Our DFT code, r²SCAN single point with density of states, 2 runs (11 atoms, 245 k-points, 1,690-point k-mesh for the density of states): 71 to 81 s each on 16 vCPUs (AMD EPYC).", "Of these, the runs added for the analysis of the shells (methods run: r²SCAN) used 19 vCPU-minutes.", "Of these, the runs added for the analysis of the Fermi level (methods run: r²SCAN) used 22 vCPU-minutes.", "A calculation may also rest on runs that weren't added for it."]}}